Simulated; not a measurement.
{"formula": "PbBi2O4", "space_group": "C2/m", "property": "refractive index and optical absorption", "method": {"name": "r²SCAN+rVV10 by independent particles, moved to HSE06's gap, without excitons, local fields, phonons or spin–orbit coupling", "program": "dft", "known_error": "In our tests on 54 crystals with direct gaps over 1.2 eV, it missed the refractive index measured below the gap by 3% on average, while Abbe numbers were about a quarter too high, and absorption near the edge was often only half the measured."}, "notes": ["Local fields would lower the index and the absorption most for light polarised perpendicular to its layers. In our tests on four layered semiconductors, that index less the one within the layers was 0.2 to 0.6 too high, so a large birefringence may be half the real one, and a small one many times too small or of the wrong sign. If p, d or f levels of Pb and Bi form a band edge, spin–orbit coupling mixes them, which can brighten a weak or forbidden transition, though not one that parity forbids, and can shrink the spread between polarisations.", "The onsets share the error of HSE06's gap. In our tests on 150 semiconductors to which it gave 1 to 4 eV, HSE06 missed the measured gap by 0.3 eV on average, and was up to about 1 eV too narrow in ionic ones.", "Coordinates of k are in the reciprocal axes of the conventional cell.", "The remaining notes are on the crystal's structure and ground state.", "Without spin–orbit coupling, a wide gap in r²SCAN+rVV10 of an oxide of Bi is typically within about 10% of the measured edge of absorption.", "With spin–orbit coupling a gap in r²SCAN+rVV10 is usually too narrow, so it needn't be nearer the real one than the gap without."], "caution": "Some of these results are doubtful; see the notes after them.", "structure": {"cell": {"a": 19.742, "b": 4.318, "c": 5.836, "beta": 90.83}, "sites": [["Pb", "4i", 0.2312, 0, 0.2657], ["Bi", "4i", 0.1055, 0, 0.7974], ["Bi", "4i", 0.4304, 0, 0.7347], ["O", "4i", 0.0828, 0, 0.158], ["O", "4i", 0.2077, 0, 0.8688], ["O", "4i", 0.3365, 0, 0.583], ["O", "4i", 0.4043, 0, 0.0879]], "relaxed_in": "r²SCAN+rVV10", "starting_structure": "a calculated one from the Open Quantum Materials Database"}, "values": {"refractive_index_at_long_wavelengths": 2.38, "electronic_permittivity": 5.68, "refractive_index_at_589_nm": 2.52, "refractive_index_at_589_nm_by_polarisation": {"at 36° from a": 2.44, "at 37° from c": 2.51, "along b": 2.61}, "birefringence_at_long_wavelengths": 0.132, "birefringence_at_589_nm": 0.169, "abbe_number": 13, "onset_of_direct_absorption_at_1_per_μm_eV": 2.95, "onset_above_band_gap_eV": 0.07, "onset_of_direct_absorption_at_10_per_μm_eV": 3.68, "direct_absorption_at_589_nm_per_μm": 0, "efficiency_of_an_ideal_solar_cell_0.5_μm_thick_by_direct_absorption_percent": 5.0}, "ground_state": {"method": "r²SCAN+rVV10", "program": "dft", "energy_above_hull_meV_per_atom": 56, "magnetic_order": "none"}, "notes_on_the_results": {"notes": ["Every transition is moved up by 0.59 eV, which makes the least direct gap 2.92 eV, as in HSE06. The band gap in HSE06 is 2.87 eV, and without phonons nothing is absorbed between the two.", "The transition across r²SCAN+rVV10's least direct gap, at a point near k = (0.55, 0.46, −0.48), is weak: its Kane energy 2|p|²/m is 0.44 eV, as a mean over polarisations. The first transition at that point whose mean Kane energy is 1 eV or more lies 0.93 eV higher.", "Some polarisation reaches 1 per μm at 2.92 eV, and at 3.58 eV all of them do, a spread of 0.66 eV. The first polarisation lies along b and the last at 14° from a, 90° apart.", "Up to 10 eV, the mean ε₂, smoothed by 0.1 eV, has a peak of 7.8 at 5.2 eV.", "Sunlight (AM1.5G) offers 2.6 mA/cm² above the band gap of 2.87 eV, of which a film 500 nm thick on a mirror, with no reflection at its front, absorbs 2.1. With only the radiative loss of a perfect absorber with that gap, a film's efficiency would be 5.0%.", "Spin–orbit coupling, which is left out, narrows the least direct gap by 0.12 eV, and may move the onsets by as much.", "The remaining notes are on the crystal's structure and ground state.", "Another structure of this formula, one built by analogy with a form of PbAs₂O₄, in space group P2_1/c, lies 34 meV per atom below the crystal."]}, "run_times": {"this_property": ["HSE06 single point with band energies (14 atoms, 48 k-points, bands at 6 k-points): 39 s on 16 vCPUs (Intel Xeon).", "r²SCAN+rVV10 single point with independent-particle optics (14 atoms, 80 k-points, 40-point k-mesh for the optics, 118 bands, k·p interpolation between the k-points): 59 s on 4 vCPUs (Intel Xeon).", "r²SCAN+rVV10 single point with independent-particle optics (14 atoms, 80 k-points, 1 k-point for the optics, 22 empty bands): 38 s on 4 vCPUs (Intel Xeon).", "Together these used 17 vCPU-minutes."]}}